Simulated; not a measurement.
{"formula": "BiSnSbO6", "space_group": "P-31c", "property": "electronic permittivity and Born charges", "method": {"name": "HSE06 perturbation theory, with the ions held, on the structure from r²SCAN", "program": "dft", "known_error": "In our tests of HSE06 on 19 crystals without moments, the electronic permittivity was typically 2% from the measured one, and at worst 35% too low."}, "notes": ["The indices and the reflectance, at normal incidence, hold well below the gap and above the vibrations, and the polarisability is by Clausius and Mossotti's relation. A single permittivity is a mean over directions, and the single index and the reflectance follow from the mean electronic permittivity. The principal indices are listed lowest first, and the birefringence is their spread.", "Tensors have x along a and y in the plane of a and b, and a Born tensor is that of the atom at its site's listed position, with a row for each direction of the field.", "The structure's stability wasn't tested in HSE06.", "The values leave out spin–orbit coupling.", "The remaining notes are on the crystal's structure and ground state.", "With spin–orbit coupling a gap in r²SCAN is usually too narrow, so it needn't be nearer the real one than the gap without."], "values": {"electronic_permittivity": 4.44, "refractive_index": 2.11, "principal_refractive_indices": [2.083, 2.12, 2.12], "birefringence": 0.037, "reflectance_below_the_gap": 0.127, "electronic_polarisability_Å3_per_formula_unit": 15.7, "electronic_permittivity_tensor": [[4.49, 0, 0], [0, 4.49, 0], [0, 0, 4.34]], "born_charges_e": [{"site": "Bi", "mean": 5.12, "tensor": [[4.89, -0.07, 0], [0.07, 4.89, 0], [0, 0, 5.56]]}, {"site": "Sn", "mean": 4.18, "tensor": [[4.49, 0, 0], [0, 4.49, 0], [0, 0, 3.58]]}, {"site": "Sb", "mean": 4.93, "tensor": [[5.18, 0, 0], [0, 5.18, 0], [0, 0, 4.43]]}, {"site": "O", "mean": -2.37, "tensor": [[-2.22, 0.14, 0.54], [0.09, -2.63, -1.13], [0.5, -1.08, -2.26]]}]}, "structure": {"cell": {"a": 5.359, "c": 9.925}, "sites": [["Bi", "2b", 0, 0, 0], ["Sn", "2c", "1/3", "2/3", 0.25], ["Sb", "2d", "2/3", "1/3", 0.25], ["O", "12i", 0.0104, 0.3699, 0.6395]], "relaxed_in": "r²SCAN", "starting_structure": "a calculated one from the Alexandria database"}, "ground_state": {"method": "r²SCAN", "program": "dft", "energy_above_hull_meV_per_atom": 29, "magnetic_order": "none"}, "notes_on_the_results": {"notes": ["The remaining notes are on the crystal's structure and ground state.", "Without spin–orbit coupling, a wide gap in r²SCAN of an oxide of Bi is typically within about 10% of the measured edge of absorption."]}, "run_times": {"this_property": ["HSE06 single point (18 atoms, 12 k-points): 9 s on 16 vCPUs (AMD EPYC).", "HSE06 DFPT permittivity and Born charges with their ground state (18 atoms, 12 k-points, further k-points of its own for the field's response): 61 s on 16 vCPUs (AMD EPYC).", "Together these used 19 vCPU-minutes."]}}